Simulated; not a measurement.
{"formula": "WHCl6", "space_group": "P-1", "property": "electric field gradients and quadrupole couplings", "method": {"name": "r²SCAN+U+rVV10 (U = 3 eV on W)", "program": "dft", "known_error": "In our tests on 74 crystals, none a known magnet or with a U, 83 quadrupole couplings lay typically 10% from the measured ones, but small ones can be far off, and in four salts with nearly degenerate d orbitals Fe's Mössbauer splittings were mostly 1.6 to 3 times too large."}, "notes": ["The gradients are for atoms at rest. Vzz is the tensor's principal value of largest size. A coupling is the size of eQVzz/h, for the isotope's tabulated quadrupole moment Q (Stone, IAEA, INDC(NDS)-0833, 2021). A site's number counts its element's sites in the structure's order.", "Spin–orbit coupling is left out, which can move the gradients at and beside W. In our tests it moved some heavy elements' by next to nothing, and Bi's in Bi₂Se₃ by over half.", "We haven't compared a gradient at W with measurement, so the known error doesn't cover it.", "The gradients are those of the magnetic state, whose order, uneven filling of the orbitals or slight distortion can give a site a gradient or an asymmetry that the structure's symmetry forbids. Where it makes a site's atoms differ, the largest is given. An NQR line leaves out the hyperfine field of that order, which would split it.", "Our tests had no ²H.", "The remaining notes are on the crystal's structure and ground state.", "The magnetic orders were compared without spin–orbit coupling, which is strong on W, and can change which is lowest.", "r²SCAN+U+rVV10 can choose the wrong magnetic order, or give one to a crystal that really has none.", "A U can give moments to a compound with one d electron that really has none, as it does the metal SrVO₃, and VO₂, whose ions really pair."], "caution": "Some of these results are doubtful; see the notes after them.", "values": {"sites": {"W": {"Vzz_1e21_V_per_m2": -29.3, "asymmetry": 0.24}, "H": {"Vzz_1e21_V_per_m2": 0.53, "asymmetry": 0.25, "isotope": "2H", "quadrupole_coupling_size_MHz": 0.037, "highest_NQR_line_MHz": 0.03}, "Cl1": {"Vzz_1e21_V_per_m2": 11.6, "asymmetry": 0.16, "Vzz_axis": "towards a neighbouring W", "isotope": "35Cl", "quadrupole_coupling_size_MHz": 22.9, "highest_NQR_line_MHz": 11.5}, "Cl2": {"Vzz_1e21_V_per_m2": 9.44, "asymmetry": 0.46, "Vzz_axis": "towards a neighbouring W", "isotope": "35Cl", "quadrupole_coupling_size_MHz": 18.6, "highest_NQR_line_MHz": 9.65}, "Cl3": {"Vzz_1e21_V_per_m2": -14.5, "asymmetry": 0.85, "Vzz_axis": "at 90° to the line to its nearest atom, an H", "isotope": "35Cl", "quadrupole_coupling_size_MHz": 28.6, "highest_NQR_line_MHz": 15.9}}}, "structure": {"cell": {"a": 6.424, "b": 6.111, "c": 6.231, "alpha": 60.74, "beta": 62.11, "gamma": 64.76}, "sites": [["W", "1a", 0, 0, 0], ["H", "1d", 0.5, 0, 0], ["Cl", "2i", 0.2367, 0.2434, 0.609], ["Cl", "2i", 0.2355, 0.6297, 0.9128], ["Cl", "2i", 0.2615, 0.9297, 0.2219]], "relaxed_in": "r²SCAN+U+rVV10 (U = 3 eV on W)", "starting_structure": "a calculated one from the Alexandria database"}, "ground_state": {"method": "r²SCAN+U+rVV10", "program": "dft", "energy_above_hull_meV_per_atom": 33, "magnetic_order": "antiferromagnetic"}, "notes_on_the_results": {"notes": ["By Löwdin's projections, Cl1's p orbital along the axis of Vzz holds 1.66 electrons, and the two across it 1.85 each on average; Cl2's p orbital along the axis of Vzz holds 1.66 electrons, and the two across it 1.81 each on average; Cl3's p orbital along the axis of Vzz holds 1.92 electrons, and the two across it 1.67 each on average. These counts move charge from anions to cations, so they compare only between sites with like neighbours, and to about 0.03 electron. In our tests such counts followed large changes of a gradient, but not always those of about 10%.", "Where the asymmetry is near 1, Vzz's sign and axis say little.", "The remaining notes are on the crystal's structure and ground state.", "The electrons with a U may settle in several states, and this is the lowest that a search found in this cell.", "The gap in r²SCAN+U+rVV10 may be too narrow, but a U on Mo or W can also open a gap in a crystal that is really a metal."]}, "run_times": {"this_property": ["r²SCAN+U+rVV10 single point with electric field gradients (16 atoms, 108 k-points, spin-polarised): 35 s on 16 vCPUs (Intel Xeon).", "r²SCAN+U+rVV10 single point (16 atoms, 108 k-points, spin-polarised): 67 s on 16 vCPUs (Intel Xeon).", "Together these used 27 vCPU-minutes."]}}